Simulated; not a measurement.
{"formula": "ZnFeP2O7", "space_group": "P-1", "property": "electronic permittivity and Born charges", "method": {"name": "HSE06 perturbation theory, with the ions held, on the structure from r²SCAN+U (U = 2.5 eV on Fe), in its magnetic order", "program": "dft", "known_error": "In our tests of HSE06 on 15 magnetic insulators, beside four in which it gave no value or didn't finish, the electronic permittivity was typically 6% from the measured one, and no crystal's mean error was much over 10%, except in two compounds of Eu, whose values were 20 and 51% too high."}, "notes": ["The indices and the reflectance, at normal incidence, hold well below the gap and above the vibrations, and the polarisability is by Clausius and Mossotti's relation. A single permittivity is a mean over directions, and the single index and the reflectance follow from the mean electronic permittivity. The principal indices are listed lowest first, and the birefringence is their spread.", "Tensors have x along a and y in the plane of a and b, and a Born tensor is that of the atom at its site's listed position, with a row for each direction of the field. An element's sites are numbered in the structure's order.", "The structure's stability wasn't tested in HSE06.", "The remaining notes are on the crystal's structure and ground state.", "In our tests on oxides, the gap in r²SCAN with a U missed measured ones by 0.5 eV on average, and was about as often too wide as too narrow.", "r²SCAN+U can choose the wrong magnetic order, or give one to a crystal that really has none."], "values": {"electronic_permittivity": 2.94, "refractive_index": 1.71, "principal_refractive_indices": [1.696, 1.717, 1.73], "birefringence": 0.033, "reflectance_below_the_gap": 0.069, "electronic_polarisability_Å3_per_formula_unit": 11.4, "electronic_permittivity_tensor": [[2.93, 0, 0.03], [0, 2.99, 0.02], [0.03, 0.02, 2.9]], "born_charges_e": [{"site": "Zn", "mean": 2.5, "tensor": [[2.62, 0.03, 0.05], [0, 2.5, 0.12], [-0.03, 0.08, 2.37]]}, {"site": "Fe", "mean": 2.38, "tensor": [[2.33, 0.14, 0.29], [0.07, 2.77, 0.12], [0.24, 0.03, 2.05]]}, {"site": "P1", "mean": 3.86, "tensor": [[3.67, -0.27, -0.29], [0.01, 3.85, -0.02], [0.02, 0.08, 4.05]]}, {"site": "P2", "mean": 3.93, "tensor": [[3.76, -0.01, -0.12], [-0.1, 4.01, -0.08], [-0.19, 0.05, 4.01]]}, {"site": "O1", "mean": -1.76, "tensor": [[-1.96, -0.59, 0.26], [-0.61, -1.96, -0.03], [0.29, -0.01, -1.36]]}, {"site": "O2", "mean": -1.8, "tensor": [[-1.57, 0.37, -0.23], [0.32, -2.52, 0.37], [-0.24, 0.34, -1.31]]}, {"site": "O3", "mean": -1.85, "tensor": [[-1.59, 0.24, -0.25], [0.18, -2.54, 0.53], [-0.17, 0.45, -1.41]]}, {"site": "O4", "mean": -1.74, "tensor": [[-1.63, -0.74, -0.11], [-0.67, -2.37, -0.27], [-0.05, -0.24, -1.21]]}, {"site": "O5", "mean": -1.77, "tensor": [[-1.62, 0.14, -0.34], [0.14, -1.24, -0.04], [-0.51, -0.07, -2.46]]}, {"site": "O6", "mean": -1.98, "tensor": [[-2.12, 0.55, 1.28], [0.54, -1.32, -0.64], [1.21, -0.64, -2.49]]}, {"site": "O7", "mean": -1.76, "tensor": [[-1.88, 0.14, -0.54], [0.11, -1.18, -0.03], [-0.57, -0.07, -2.23]]}]}, "structure": {"cell": {"a": 5.554, "b": 6.318, "c": 7.366, "alpha": 82.27, "beta": 86.44, "gamma": 72.38}, "sites": [["Zn", "2i", 0.1776, 0.3455, 0.3446], ["Fe", "2i", 0.2337, 0.8444, 0.8056], ["P", "2i", 0.2795, 0.8024, 0.3898], ["P", "2i", 0.3032, 0.3177, 0.9081], ["O", "2i", 0.1158, 0.6456, 0.4275], ["O", "2i", 0.1239, 0.0431, 0.3315], ["O", "2i", 0.1387, 0.5509, 0.8333], ["O", "2i", 0.1829, 0.1367, 0.8935], ["O", "2i", 0.3958, 0.3124, 0.0997], ["O", "2i", 0.4443, 0.7232, 0.2148], ["O", "2i", 0.4481, 0.7839, 0.5509]], "relaxed_in": "r²SCAN+U (U = 2.5 eV on Fe)", "starting_structure": "a calculated one from the Materials Project"}, "ground_state": {"method": "r²SCAN+U", "program": "dft", "energy_above_hull_meV_per_atom": 6, "magnetic_order": "antiferromagnetic"}, "run_times": {"this_property": ["HSE06 single point (44 atoms, 8 k-points, spin-polarised): 6.3 min on 16 vCPUs (AMD EPYC).", "HSE06 DFPT permittivity and Born charges with their ground state (44 atoms, 8 k-points, spin-polarised): 38 min on 32 vCPUs (Intel Xeon).", "Together these used 22 vCPU-hours."]}}